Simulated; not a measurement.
{"formula": "NaAl2WO6", "space_group": "C2/c", "property": "relaxed structure and formation energy", "method": {"name": "r²SCAN+U (U = 3 eV on W)", "program": "dft", "known_error": "On oxides and halides with a U in our tests, it missed measured formation enthalpies by 0.03 eV per atom and volumes by 1% on average. Its competing phases and elements may have used any of our builds. Put on one zero, their energies agreed within 0.13 meV per atom in nine of ten, but about one magnetic run in fifty ended in another state."}, "notes": ["A learned potential took the relaxation's first steps, and DFT finished it. No distortion of lower symmetry was looked for, except any that an order of spins or orbitals brings, so the crystal may be unstable against one.", "The values with spin–orbit coupling rest on a further run, with no atom moved and the spins started along c. All the others leave it out.", "The hull is built from a list of measured and predicted phases of these elements, in the same method. Most of those were relaxed by a learned potential and then loosely by DFT, which in a few left the potential's cell as it was.", "The energies of the metals with a U, and of O₂, F₂ and Cl₂, each have a shift that is fitted to measured formation enthalpies.", "A label such as O1 counts that element's sites, in the structure's order.", "The formation energy is relative to bcc Na, fcc Al, W's fitted energy and O₂'s fitted energy.", "Our list of phases has no other structure of this formula, so none was compared.", "Its gap is called direct or indirect in the zone of the magnetic cell, which is twice as large as the crystal's primitive cell and folds its bands.", "The formation energy isn't corrected for spin–orbit coupling.", "The gap in r²SCAN+U may be too narrow, but a U on Mo or W can also open a gap in a crystal that is really a metal.", "The magnetic orders were compared without spin–orbit coupling, which is strong on W, and can change which is lowest.", "r²SCAN+U can choose the wrong magnetic order, or give one to a crystal that really has none.", "A U can give moments to a compound with one d electron that really has none, as it does the metal SrVO₃, and VO₂, whose ions really pair."], "caution": "Some of these results are doubtful; see the notes after them.", "structure": {"cell": {"a": 9.483, "b": 9.482, "c": 5.174, "beta": 99.42}, "sites": [["Na", "4e", 0, 0.0833, 0.25], ["Al", "8f", 0.1907, 0.4145, 0.3079], ["W", "4e", 0, 0.7321, 0.25], ["O", "8f", 0.0999, 0.2904, 0.0885], ["O", "8f", 0.1261, 0.1191, 0.659], ["O", "8f", 0.1456, 0.4255, 0.629]], "relaxed_in": "r²SCAN+U (U = 3 eV on W)", "before_relaxation": {"source": "a calculated one from the Alexandria database", "space_group": "C2/c", "cell": {"a": 9.584, "b": 9.614, "c": 5.242, "beta": 98.88}, "sites": [["Na", "4e", 0, 0.0825, 0.25], ["Al", "8f", 0.1904, 0.4133, 0.3073], ["W", "4e", 0, 0.7289, 0.25], ["O", "8f", 0.1008, 0.2898, 0.0909], ["O", "8f", 0.1272, 0.12, 0.6573], ["O", "8f", 0.1439, 0.4272, 0.6282]]}}, "values": {"formation_energy_eV_per_atom": -2.725, "energy_above_hull_meV_per_atom": 75, "band_gap_eV": 2.55, "gap_is_direct": false, "least_direct_gap_eV": 2.56, "density_g_per_cm3": 5.16, "volume_Å3_per_atom": 11.47, "magnetic_order": "antiferromagnetic", "kind_of_order_is_decided_in_this_method": true, "net_moment_μB_per_formula_unit": 0.0, "band_gap_with_spin_orbit_eV": 2.49, "dimensions_of_bonding": 3, "is_polar": false, "nearest_neighbours_Å": {"Al–O": 1.75, "W–O": 1.86, "Na–O": 2.28}, "neighbours": {"Na": "6 O (2 at 2.28, 2 at 2.35 and 2 at 2.39 Å)", "Al": "4 O (1 at 1.75, 1 at 1.76 and 2 at 1.79 Å) [AlO₄ tetrahedron, angles 101 to 118°]", "W": "6 O (2 at 1.86, 2 at 1.96 and 2 at 2.19 Å) [WO₆ octahedron, uneven bonds, angles 84 to 95°]", "O1": "1 Al at 1.76 Å, 1 W at 1.86 Å (Al–O–W 143°) and 1 Na at 2.39 Å", "O2": "1 Al at 1.75 Å, 1 W at 1.96 Å (Al–O–W 138°) and 2 Na at 2.28 and 2.35 Å", "O3": "2 Al at 1.79 Å (117° apart) and 1 W at 2.19 Å"}, "shortest_distances_of_other_pairs_Å": {"Na–Na": 3.03, "Al–Al": 3.05, "Na–W": 3.12, "Na–Al": 3.4, "Al–W": 3.43}, "lowest_mixture_of_other_formulas": [{"formula": "Al2O3", "space_group": "R-3c", "share_of_atoms": 0.4, "formation_energy_eV_per_atom": -3.397, "structure_is_from": "the Materials Project"}, {"formula": "Na2WO4", "space_group": "Fd-3m", "share_of_atoms": 0.35, "formation_energy_eV_per_atom": -2.284, "structure_is_from": "the Materials Project"}, {"formula": "AlWO4", "space_group": "C2/m", "share_of_atoms": 0.24, "formation_energy_eV_per_atom": -2.673, "structure_is_from": "the Materials Project"}, {"formula": "W", "share_of_atoms": 0.01}], "energy_above_that_mixture_meV_per_atom": 75}, "notes_on_the_results": {"notes": ["Through its 6 O, Na shares edges with 2 Na and 3 W, and corners with 6 Al. Through its 4 O, Al shares corners with 3 Na, 2 Al (Al–O–Al 117°) and 4 W. Through its 6 O, W shares edges with 3 Na, and corners with 8 Al.", "The lowest calculated mixture of competing phases rests on the fitted energy of W, with which that metal's compounds are usually off by 0.1 eV for each of its atoms, and seldom by over 0.3. Alloys and other metal-rich compounds of W are left out in r²SCAN+U, and one of them might lower the mixture.", "Occupations of the d shells' natural orbitals, out of 1 for each spin, with U = 3 eV on W: W, majority 0.99, 0.38, 0.33, 0.31, 0.30 and minority 0.36, 0.32, 0.28, 0.27, 0.17.", "The electrons with a U may settle in several states, and this is the lowest that a search found in this cell."]}, "run_times": {"relaxation_and_ground_state": ["The learned potential PET-MAD, first guess at the structure, which DFT may not use (20 atoms): 10 s on 4 vCPUs (Intel Xeon).", "r²SCAN+U single point, 10 runs: from 10 s (20 atoms, 30 k-points, light settings) to 22 s (40 atoms, 12 k-points, spin-polarised, light settings) on 4 vCPUs (Intel Xeon), summing to 2.8 min.", "r²SCAN+U single point, 11 runs (spin-polarised): from 9 s (40 atoms, 16 k-points, light settings) to 33 s (40 atoms, 80 k-points) on 16 vCPUs (Intel Xeon), summing to 2.8 min.", "r²SCAN+U search for the lowest filling of the orbitals, 2 runs (spin-polarised, light settings): 22 s (40 atoms, 6 k-points) and 2.7 min (20 atoms, 12 k-points) on 4 vCPUs (Intel Xeon).", "r²SCAN+U relaxation (20 atoms, 40 k-points, spin-polarised, 7 steps): 10 s on 16 vCPUs (Intel Xeon).", "r²SCAN+U single point with band energies, 3 runs (40 atoms, spin-polarised): from 21 s (16 k-points, bands at 13 k-points) to 2.9 min (80 k-points, bands at 81 k-points) on 16 vCPUs (Intel Xeon), summing to 4.3 min.", "r²SCAN+U+SOC single point with band energies (40 atoms, 16 k-points, bands at 13 k-points): 45 s on 16 vCPUs (Intel Xeon).", "Together these used 2.5 vCPU-hours."]}}